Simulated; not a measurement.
{"reaction": "Se(OiPr)2 → SeH(OiPr) + Me2CO", "what": "β-Hydride elimination from OiPr in diisopropoxoselenium, in the gas", "ligands": {"OiPr": "isopropoxo"}, "about": "Each species is calculated as one uncharged molecule in vacuum, in its lowest form found, whatever its form in a real solid, liquid or vapour. Molecules are chosen to fill series, and some have never been made.", "series": ["β-Hydride elimination from OiPr in M(OiPr)2, in the gas", "β-Hydride elimination from X in SeX2, in the gas"], "method": {"program": "The DFT code, in Gaussian basis sets, with all electrons and scalar relativity (X2C).", "structures": "Shapes, conformers and spins were searched with the learned potential OrbMol-v2. The lowest few of each spin were then relaxed in PBE0-D3(BJ), which also gave the harmonic vibrations. That used x2c-TZVPPall on C and H, and the energies' basis on other atoms.", "energies": "Single points on those structures, each with a search for lower electronic states, in x2c-TZVPPall (quadruple zeta from K on) with added diffuse functions, and with no counterpoise correction. Open shells are unrestricted, and so is a singlet where that lowers it. Each species has the spin that is lowest in ωB97M-V, which is the main method. ωB97M(2) is a double hybrid.", "CCSD(T)": "On restricted Hartree–Fock orbitals, in x2c-TZVPPall, plus MP2's change on going to x2c-QZVPPall with added diffuse functions. Hf to Hg instead have cc-pwCVTZ-PP and cc-pwCVQZ-PP, with core potentials. The valence is correlated, with any shells just under it, and the rest is frozen. It isn't extrapolated to a complete basis.", "thermal_terms": "An ideal gas at 1 bar, of rigid rotors with PBE0-D3(BJ)'s unscaled harmonic vibrations. The entropy of modes under about 100 cm⁻¹ is damped by Grimme's formula. Only one conformer counts, so entropies and free energies of floppy molecules are rough. All the methods share these terms, and the spin–orbit shift.", "charges_and_bond_orders": "Intrinsic charges and spin populations come from the DFT code's own form of intrinsic atomic orbitals, and bond orders are Wiberg–Mayer indices in similar orbitals.", "spin_orbit_coupling": "Only degenerate radicals' first-order lowering is counted, from their PBE0 orbitals, or for a free atom from the DFT code's built-in PBE atom."}, "check_against_measurements": "This kind of step is unchecked, as the check had no such case. On 16 measured enthalpies of reductive elimination (of H2, CH4, SiH4 or a halogen, mostly from groups 13 and 14), ωB97M-V is off by a mean of 11 kJ/mol (3.7%), and passes the marks that were set beforehand.", "check_of_the_search": "Of 139 random reactions that were searched again, with 2.5 times the effort and other random starts, 0 of 263 species and 2 of 32 saddles came out over 4 kJ/mol lower. The largest fall in a barrier was 41 kJ/mol (13%). The reaction enthalpies moved by a mean of 0.1 kJ/mol (0.04%). That leaves out 1 whose repeat hadn't ended.", "products_less_reactants": {"enthalpy_at_298_K_kJ_per_mol": {"ωB97M-V": 5.9, "PBE0-D3(BJ)": 8.9, "r²SCAN-D4": 8.4, "ωB97M(2)": 11.4, "CCSD(T)": 7.0}, "agreement": "The 5 values agree on its sign. They span 5 kJ/mol, or 93% of ωB97M-V's.", "its_parts_kJ_per_mol": {"ωB97M-V electronic energy": 22.6, "spin–orbit shift": 0.0, "PBE0-D3(BJ) zero-point energy": -19.6, "heating to 298 K": 2.9}, "PBE0-D3(BJ)_entropy_at_298_K_J_per_mol_K": 199, "ωB97M-V_Gibbs_energy_at_1_bar_kJ_per_mol": {"298 K": -53, "500 K": -95, "700 K": -136}, "D3(BJ)_dispersion's_part_of_PBE0's_value_kJ_per_mol": 13.1}, "barrier": {"path": "One step, in the reactant's spin, in which a hydrogen moves from the ligand's β carbon to the centre, through a four-membered ring. No other mechanism was searched, and one may be faster.", "search": "It's the lowest found in 32 tries with the learned potential OrbMol-v2, refined in PBE0-D3(BJ). It was followed downhill to both sides in PBE0-D3(BJ) too.", "check_against_measurements": "This reaction counts as unchecked, as the check had too few cases like it. A check on 9 measured activation energies (of β-hydride elimination from alkyls of B, Al and Ga, and of the decay of SiH4, Si2H6 and GeH4) missed its marks, as only 5 gave a saddle in PBE0. With ωB97M-V added for such saddles, 9 of the same cases give one, and ωB97M-V is off by a mean of 10 kJ/mol (6.3%), and most on Si2H6, whose saddle lies under its products. Its changes between like molecules are 83% off, and too few are clear for a verdict.", "from_the_separate_reactants_to_the_saddle_without_tunnelling": {"enthalpy_at_298_K_kJ_per_mol": {"ωB97M-V": 228.5, "PBE0-D3(BJ)": 209.9, "r²SCAN-D4": 201.4, "ωB97M(2)": 228.3, "CCSD(T)": 227.7}, "agreement": "The 5 values agree on its sign. They span 27 kJ/mol, or 12% of ωB97M-V's.", "its_parts_kJ_per_mol": {"ωB97M-V electronic energy": 242.5, "spin–orbit shift": 0.0, "PBE0-D3(BJ) zero-point energy": -13.3, "heating to 298 K": -0.7}, "PBE0-D3(BJ)_entropy_at_298_K_J_per_mol_K": 1, "ωB97M-V_Gibbs_energy_at_1_bar_kJ_per_mol": {"298 K": 228, "500 K": 228, "700 K": 228}, "D3(BJ)_dispersion's_part_of_PBE0's_value_kJ_per_mol": -0.2}, "saddle_in_PBE0-D3(BJ)": {"imaginary_wavenumber_cm⁻¹": 525, "breaking": [{"bond": "C–H", "length_Å": 1.245, "order": 0.56}, {"bond": "Se–O", "length_Å": 2.003, "order": 0.44}], "forming": [{"bond": "Se–H", "length_Å": 1.756, "order": 0.27}], "moving_hydrogen's_intrinsic_charge_e": 0.07, "centre's_intrinsic_charge_e": 0.69, "atoms_Å": "Se 0.000 0.000 0.000; C -0.196 2.159 -2.877; C 0.891 1.928 -1.847; C 1.831 3.110 -1.730; O 0.311 1.719 -0.565; H -0.815 3.011 -2.588; H 0.240 2.363 -3.857; H -0.838 1.281 -2.972; H 1.463 1.031 -2.122; H 1.278 4.006 -1.441; H 2.597 2.920 -0.978; H 2.322 3.300 -2.687; C -3.319 -0.412 0.014; C -2.050 -0.826 -0.691; C -2.222 -1.308 -2.111; O -1.216 -1.591 0.063; H -3.908 0.300 -0.566; H -3.087 0.007 0.991; H -3.910 -1.320 0.162; H -1.504 0.279 -0.862; H -2.781 -0.604 -2.730; H -1.251 -1.511 -2.561; H -2.778 -2.249 -2.063"}}, "rates": {"method": "Transition-state theory for this one path, with no tunnelling or recrossing. It's capped where the step or its reverse would outrun the collisions of hard spheres 5 Å across. It's the forward rate alone, in the high-pressure limit, so a small molecule at a reactor's pressure can be far slower, and a surface far faster. The rates aren't checked against measurements, and an error of 10 kJ/mol changes one 8-fold at 300 °C. The methods share their entropies, whose error can be tenfold too, and isn't in the spread.", "200 °C": {"log10_of_the_rate_per_s": {"ωB97M-V": -12.2, "PBE0-D3(BJ)": -10.1, "r²SCAN-D4": -9.2, "ωB97M(2)": -12.2, "CCSD(T)": -12.1}, "spread_across_methods_in_powers_of_ten": 3.0, "in_ωB97M-V": {"set_by": "the saddle", "ΔH_kJ_per_mol": 228, "log10_of_the_prefactor_of_exp(−ΔH/RT)_per_s": 13.0}}, "300 °C": {"log10_of_the_rate_per_s": {"ωB97M-V": -7.7, "PBE0-D3(BJ)": -6.0, "r²SCAN-D4": -5.2, "ωB97M(2)": -7.7, "CCSD(T)": -7.6}, "spread_across_methods_in_powers_of_ten": 2.5, "in_ωB97M-V": {"set_by": "the saddle", "ΔH_kJ_per_mol": 228, "log10_of_the_prefactor_of_exp(−ΔH/RT)_per_s": 13.1}}, "400 °C": {"log10_of_the_rate_per_s": {"ωB97M-V": -4.5, "PBE0-D3(BJ)": -3.1, "r²SCAN-D4": -2.4, "ωB97M(2)": -4.5, "CCSD(T)": -4.5}, "spread_across_methods_in_powers_of_ten": 2.1, "in_ωB97M-V": {"set_by": "the saddle", "ΔH_kJ_per_mol": 227, "log10_of_the_prefactor_of_exp(−ΔH/RT)_per_s": 13.1}}}, "species": [{"species": "Se(OiPr)2", "name": "diisopropoxoselenium", "formula": "C6H14O2Se", "spin": "singlet", "starts_relaxed": {"by the learned potential": 32, "by DFT, until clearly higher": 3}, "in_PBE0-D3(BJ)": {"bonds_to_the_centre": [{"ligand": "OiPr", "count": 2, "distances_Å": {"Se–O": 1.777}, "bond_order": 0.88, "relaxed_force_constant_N_per_m": 349, "ligand's_intrinsic_charge_e": -0.33}], "angles_degrees": {"O–Se–O": [104]}, "centre's_charge_e": {"intrinsic": 0.66, "Bader": 0.97}, "dipole_moment_D": 0.61, "highest_filled_level_eV": -6.26, "orbital_gap_eV": 5.7, "zero_point_energy_kJ_per_mol": 516.7, "entropy_at_298_K_J_per_mol_K": 451, "strongest_harmonic_infrared_bands_[cm⁻¹,km/mol]": [[681, 76], [854, 93], [957, 119], [1140, 156], [3135, 110]], "atoms_Å": "Se 0.000 0.000 0.000; C -1.145 0.346 -3.170; C -0.183 1.257 -2.439; C -0.213 2.675 -2.959; O -0.522 1.340 -1.043; H -2.165 0.724 -3.079; H -0.887 0.299 -4.230; H -1.113 -0.664 -2.760; H 0.833 0.854 -2.519; H -1.215 3.096 -2.855; H 0.485 3.305 -2.407; H 0.060 2.695 -4.016; C -3.070 -2.453 0.716; C -2.446 -1.079 0.644; C -3.388 -0.038 0.080; O -1.281 -1.217 -0.189; H -3.955 -2.432 1.355; H -2.364 -3.179 1.120; H -3.374 -2.784 -0.280; H -2.117 -0.769 1.642; H -4.274 0.051 0.712; H -2.903 0.937 0.024; H -3.707 -0.323 -0.925"}}, {"species": "SeH(OiPr)", "name": "hydrido(isopropoxo)selenium", "formula": "C3H8OSe", "spin": "singlet", "starts_relaxed": {"by the learned potential": 32, "by DFT, until clearly higher": 3}, "in_PBE0-D3(BJ)": {"bonds_to_the_centre": [{"ligand": "H", "count": 1, "distances_Å": {"Se–H": 1.477}, "bond_order": 0.96, "relaxed_force_constant_N_per_m": 324, "ligand's_intrinsic_charge_e": 0.05}, {"ligand": "OiPr", "count": 1, "distances_Å": {"Se–O": 1.79}, "bond_order": 0.89, "relaxed_force_constant_N_per_m": 348, "ligand's_intrinsic_charge_e": -0.32}], "angles_degrees": {"H–Se–O": [98]}, "centre's_charge_e": {"intrinsic": 0.27, "Bader": 0.58}, "dipole_moment_D": 1.5, "highest_filled_level_eV": -6.7, "orbital_gap_eV": 5.65, "zero_point_energy_kJ_per_mol": 277.7, "entropy_at_298_K_J_per_mol_K": 354, "strongest_harmonic_infrared_bands_[cm⁻¹,km/mol]": [[963, 47], [1144, 68], [1401, 47], [2359, 30], [3133, 54]], "atoms_Å": "Se 0.000 0.000 0.000; H 0.312 1.369 0.458; C -2.947 0.618 -2.648; C -1.545 0.820 -2.118; C -1.100 2.263 -2.190; O -1.581 0.355 -0.761; H -3.240 -0.429 -2.573; H -3.002 0.923 -3.694; H -3.658 1.218 -2.076; H -0.844 0.193 -2.682; H -0.088 2.382 -1.798; H -1.777 2.897 -1.614; H -1.097 2.609 -3.225"}}, {"species": "Me2CO", "name": "acetone", "formula": "C3H6O", "smiles": "CC(C)=O", "spin": "singlet"}], "run_times": ["search over shapes, conformers and spins, with the learned potential OrbMol-v2, 3 runs (10 to 23 atoms): 17 to 208 s each on 4 vCPUs (AMD EPYC, Intel Xeon).", "PBE0-D3(BJ) relaxations and vibrations, in the DFT code (23 atoms): 356 s on 8 vCPUs (AMD EPYC).", "single points in four functionals, with PBE0's charges and bond orders, in the DFT code, 2 runs (23 atoms): 216 to 458 s each on 8 vCPUs (AMD EPYC).", "PBE0-D3(BJ) relaxations and vibrations, in the DFT code, 2 runs (10 to 13 atoms): 15 to 191 s each on 4 vCPUs (AMD EPYC).", "single points in four functionals, with PBE0's charges and bond orders, in the DFT code, 2 runs (10 to 13 atoms): 29 to 96 s each on 4 vCPUs (AMD EPYC).", "CCSD(T) in a triple-zeta basis, and MP2 in a quadruple-zeta one, in the DFT code (23 atoms): 23 s on one H200.", "CCSD(T) in a triple-zeta basis, and MP2 in a quadruple-zeta one, in the DFT code (13 atoms): 66 s on 16 vCPUs (AMD EPYC).", "CCSD(T) in a triple-zeta basis, and MP2 in a quadruple-zeta one, in the DFT code (10 atoms): 11 s on 8 vCPUs (AMD EPYC).", "search for the saddle point, with the learned potential OrbMol-v2 (23 atoms): 404 s on 4 vCPUs (Intel Xeon).", "PBE0-D3(BJ) saddle search and vibrations, in the DFT code (23 atoms): 846 s on 8 vCPUs (AMD EPYC).", "CCSD(T) in a triple-zeta basis, and MP2 in a quadruple-zeta one, in the DFT code (23 atoms): 27 s on one H100."]}